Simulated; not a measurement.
{"formula": "Ni6RuPt5", "space_group": "Immm", "property": "relaxed structure and formation energy", "method": {"name": "r²SCAN", "program": "dft", "known_error": "On magnetic metals in our tests, it missed measured formation enthalpies by 0.08 eV per atom and volumes by 2% on average. Its competing phases and elements may have used any of our builds. Put on one zero, their energies agreed within 0.13 meV per atom in nine of ten, but about one magnetic run in fifty ended in another state."}, "notes": ["A learned potential took the relaxation's first steps, and DFT finished it. No distortion of lower symmetry was looked for, except any that an order of spins or orbitals brings, so the crystal may be unstable against one.", "The values with spin–orbit coupling rest on a further run, with no atom moved and the spins started along c. All the others leave it out.", "The hull is built from a list of measured and predicted phases of these elements, in the same method. Most of those were relaxed by a learned potential and then loosely by DFT, which in a few left the potential's cell as it was.", "In our tests the cohesive energies of 22 transition metals missed by 0.4 eV per atom on average, and a compound carries its elements' errors in proportion.", "The states at the Fermi level are averaged over about 0.1 eV.", "A label such as Ni1 counts that element's sites, in the structure's order.", "The formation energy is relative to ferromagnetic fcc Ni, hcp Ru and fcc Pt.", "Our list of phases has no other structure of this formula, so none was compared.", "The magnetic orders were compared without spin–orbit coupling, which is strong on Ru, and can change which is lowest.", "r²SCAN can give a metal moments that are too large, or that the real one lacks, and can choose the wrong order."], "values": {"formation_energy_eV_per_atom": -0.071, "energy_above_hull_meV_per_atom": 43, "cohesive_energy_eV_per_atom": 5.29, "band_gap_eV": 0.0, "states_at_fermi_level_per_eV_per_atom": 1.1, "unenhanced_sommerfeld_coefficient_mJ_per_K2_per_mol_of_atoms": 2.6, "density_g_per_cm3": 15.17, "volume_Å3_per_atom": 13.03, "magnetic_order": "ferromagnetic", "kind_of_order_is_decided_in_this_method": true, "net_moment_μB_per_formula_unit": 8.88, "formation_energy_with_spin_orbit_eV_per_atom": -0.065, "band_gap_with_spin_orbit_eV": 0.0, "states_at_fermi_level_with_spin_orbit_per_eV_per_atom": 1.13, "dimensions_of_bonding": 3, "is_polar": false, "nearest_neighbours_Å": {"Ni–Pt": 2.58, "Ni–Ru": 2.6}, "neighbours": {"Ni1": "6 Pt (2 at 2.58 and 4 at 2.63 Å), 2 Ru at 2.60 Å and 4 Ni at 2.69 Å [cuboctahedron]", "Ni2": "1 Ru at 2.61 Å, 7 Pt at 2.61 to 2.65 Å and 4 Ni (2 at 2.69 and 2 at 2.70 Å) [cuboctahedron]", "Ru": "8 Ni (4 at 2.60 and 4 at 2.61 Å) and 4 Pt at 2.67 Å [cuboctahedron]", "Pt1": "8 Ni (4 at 2.62 and 4 at 2.63 Å) and 4 Pt at 2.69 Å [cuboctahedron]", "Pt2": "8 Ni (2 at 2.58, 4 at 2.61 and 2 at 2.65 Å), 2 Ru at 2.67 Å and 2 Pt at 2.72 Å [cuboctahedron]", "Pt3": "8 Ni (2 at 2.62 and 6 at 2.63 Å) and 4 Pt (2 at 2.69 and 2 at 2.72 Å) [cuboctahedron]"}, "shortest_distances_of_other_pairs_Å": {"Ru–Ru": 3.81}, "lowest_mixture_of_other_formulas": [{"formula": "NiPt", "space_group": "P4/mmm", "share_of_atoms": 0.75, "formation_energy_eV_per_atom": -0.132, "structure_is_from": "the Materials Project"}, {"formula": "Ni3Pt", "space_group": "Pm-3m", "share_of_atoms": 0.167, "formation_energy_eV_per_atom": -0.09, "structure_is_from": "the Materials Project"}, {"formula": "Ru", "share_of_atoms": 0.083}], "energy_above_that_mixture_meV_per_atom": 43}, "structure": {"cell": {"a": 3.809, "b": 7.183, "c": 11.433}, "sites": [["Ni", "4g", 0, 0.2466, 0], ["Ni", "8l", 0, 0.2516, 0.3339], ["Ru", "2b", 0, 0.5, 0.5], ["Pt", "2c", 0.5, 0.5, 0], ["Pt", "4i", 0, 0, 0.1639], ["Pt", "4j", 0.5, 0, 0.3344]], "relaxed_in": "r²SCAN", "before_relaxation": {"source": "a calculated one from the Alexandria database", "space_group": "Immm", "cell": {"a": 3.837, "b": 7.216, "c": 11.483}, "sites": [["Ni", "4g", 0, 0.2461, 0], ["Ni", "8l", 0, 0.2523, 0.3351], ["Ru", "2b", 0, 0.5, 0.5], ["Pt", "2c", 0.5, 0.5, 0], ["Pt", "4i", 0, 0, 0.1639], ["Pt", "4j", 0.5, 0, 0.3338]]}}, "run_times": {"relaxation_and_ground_state": ["The learned potential PET-OMat, first guess at the structure, which DFT may not use (12 atoms): 10 s on 4 vCPUs (AMD EPYC).", "r²SCAN single point, 8 runs (12 atoms): from 13 s (189 k-points, light settings) to 2.7 min (189 k-points, spin-polarised, light settings) on 4 vCPUs, summing to 5.8 min.", "r²SCAN single point, 16 runs (spin-polarised): from 8 s (12 atoms, 320 k-points, light settings) to 2.8 min (48 atoms, 80 k-points, light settings) on 16 vCPUs, summing to 12 min.", "r²SCAN relaxation, 6 runs (spin-polarised): from 19 s (12 atoms, 540 k-points, 4 steps) to 59 s (48 atoms, 64 k-points, 5 steps) on 16 vCPUs (AMD EPYC), summing to 3.9 min.", "r²SCAN single point with band energies (12 atoms, 768 k-points, bands at 233 k-points, spin-polarised): 42 s on 16 vCPUs (AMD EPYC).", "r²SCAN single point with density of states (12 atoms, 135 k-points, 1,080-point k-mesh for the density of states, spin-polarised): 21 s on 16 vCPUs (AMD EPYC).", "r²SCAN+SOC single point with density of states (12 atoms, 135 k-points, 1,080-point k-mesh for the density of states): 43 s on 16 vCPUs (AMD EPYC).", "Together these used 5.2 vCPU-hours."]}}